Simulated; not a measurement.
{"formula": "Dy3Ga5O12", "space_group": "Ia-3d", "property": "the electronic and static permittivities, Born charges and optical vibrations at Γ", "method": {"name": "the dielectric response, starting from the crystal as relaxed in revPBE+D3", "program": "our DFT code", "run_in": "revPBE+D3", "as_run": ["Our DFT code calculated the response to a field and the vibrations at Γ by perturbation theory in revPBE+D3, for the relaxed crystal."], "by_quantity": ["birefringence: revPBE+D3, of the electrons alone, at long wavelengths; in size", "refractive index: revPBE+D3, of the electrons alone, at long wavelengths"], "in_general": "Perturbation theory gives the electronic permittivity and, except in most magnets, the Born charges. Where it can't take the ground state's functional, another stands in. Harmonic vibrations give the ions' part. Against measurements, r²SCAN's electronic permittivity was typically 5% off (HSE06's 2%), at worst 31% high or 66% low, and the top frequency 3%. Across 120 crystals, r²SCAN's static permittivity was typically 4% off below 20, and 21% above. Our DFT code gives the electrons' response and force constants. A repeat uses VASP. Our own scripts take slopes where runs give only forces or Berry phases, impose symmetry and sum rules, find the modes, and apply Gonze and Lee's formulas.", "caveats": ["Our PAW files hold the 4f electrons of Dy in the core, as those of a trivalent ion, so its 4f moments and levels are left out unless a method treats that shell by name."]}, "notes": ["Our DFT code calculated the response to a field and the vibrations at Γ by perturbation theory in revPBE+D3, for the relaxed crystal."], "structure": {"cell": {"a": 12.338}, "sites": [["Dy", "24c", 0.125, 0, 0.25], ["Ga", "16a", 0, 0, 0], ["Ga", "24d", 0.375, 0, 0.25], ["O", "96h", 0.0273, 0.0566, 0.6501]], "relaxed_in": "revPBE+D3", "starting_structure": "a measured one from the Crystallography Open Database"}, "values": {"electronic_permittivity": 4.15, "static_permittivity": 13.5, "refractive_index": 2.036, "birefringence": 0, "lowest_optical_vibration_at_Γ_in_cm⁻¹": 80, "highest_vibration_at_Γ_without_the_longitudinal_shift_in_cm⁻¹": 722, "highest_vibration_at_Γ_with_the_longitudinal_shift_in_cm⁻¹": 722}, "notes_on_the_results": {"notes": ["Electronic permittivity ε∞, with the ions held: 4.15. Well below the gap and above the vibrations, the mean gives a refractive index of 2.036.", "Born charges in e, as means over directions: Dy +3.85, Ga1 +3.35, Ga2 +2.78 (principal values +2.60, +2.60 and +3.16), O −2.22 (principal values −2.56, −2.08 and −2.01).", "Static permittivity, with the ions free and the cell held: 13.5. Of the 9.36 that the ions add to the mean, 3.70 comes from the vibration at 295 cm⁻¹ (kinetic energy 72% O and 19% Ga), 1.19 from that at 358 cm⁻¹ (79% O and 21% Ga) and 1.07 from that at 361 cm⁻¹ (70% O and 30% Ga). The lowest vibration that adds 0.1 or more is at 103 cm⁻¹ (65% Ga, 20% Dy and 14% O), and adds 0.63. The polar vibrations' mean frequency, weighted by what each adds and taken over inverse squares, is 225 cm⁻¹.", "Optical vibrations at Γ, without the longitudinal shift, run from 80 to 722 cm⁻¹, and number 237. The lowest one's kinetic energy is 81% Dy and 12% Ga, and the highest one's 89% O and 10% Ga. With the field that a long polar wave brings, the polar vibrations reach 689 cm⁻¹ at most, so the highest frequency is still the 722 of one that isn't polar."]}, "run_times": {"this_calculation": ["Our DFT code, revPBE+D3 DFPT Γ-point phonons, permittivity and Born charges with their ground state (80 atoms, 3×3×3 k-mesh, 4×4×4 k-mesh for the field's response in a reduced basis): 14 min on 32 vCPUs (AMD EPYC)."]}}